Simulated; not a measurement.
{"formula": "BiScTe3", "space_group": "R3m", "property": "point defect", "of": {"defect": "interstitial Te"}, "method": {"name": "r²SCAN+rVV10 supercell at one k-point, searched from several starting structures in PBEsol, corrected for its size, and set against HSE06's band edges", "program": "VASP 6.6.1, with our DFT code for the band edges and the permittivity, and pydefect 0.10.1 for the correction", "known_error": "This sort of defect wasn't checked systematically, but donors' levels deeper than 0.1 eV were 0.4 eV from measured ones on average, and anion vacancies' 0.6 eV; formation energies were 0.5 eV off for Schottky and Frenkel pairs, nearly all in halides, and a like calculation of neutral oxygen vacancies was 0.8 eV off."}, "notes": ["Charges from +4 to −2 were calculated, in a supercell of 50 atoms whose images lie 11.2 Å apart. There, at one mean-value k-point, away from Γ, VASP relaxed 25 defect structures with PBEsol, and then, with r²SCAN+rVV10, the best at each charge that the defect held. A relaxation stops, often at its first step in the second functional, once it is predicted to gain under 4 meV more in the first or 8 meV in the second, and that gain is counted. One that runs out of steps may have up to 50 meV left. The size correction (after Kumagai and Oba) uses a static permittivity of 17 to 43 by axis.", "The remaining notes are on the crystal's structure and ground state.", "Without spin–orbit coupling, the gap in r²SCAN+rVV10 of a compound of Pb, Bi or Po can be far wider than the real one, as it is in PbTe and Bi₂Te₃.", "With spin–orbit coupling a gap in r²SCAN+rVV10 is usually too narrow, so it needn't be nearer the real one than the gap without."], "caution": "Some of these results are doubtful; see the notes after them.", "structure": {"cell": {"a": 4.248, "c": 30.965}, "sites": [["Bi", "3a", 0, 0, 0], ["Sc", "3a", 0, 0, 0.2038], ["Te", "3a", 0, 0, 0.3895], ["Te", "3a", 0, 0, 0.5946], ["Te", "3a", 0, 0, 0.8221]], "relaxed_in": "r²SCAN+rVV10", "starting_structure": "a calculated one, made by putting other elements into a structure from the Materials Project or the Crystallography Open Database and relaxing it with the learned potential PET-OMat"}, "values": {"host_band_gap_eV": 1.29, "stable_charges": [2, 1, 0, -2], "further_charges_may_be_stable": true, "transition_levels": [{"charges": "+2/+1", "above_valence_band_eV": 0.14, "below_conduction_band_eV": 1.15}, {"charges": "+1/0", "above_valence_band_eV": 0.32, "below_conduction_band_eV": 0.97}, {"charges": "0/-2", "above_valence_band_eV": 0.61, "below_conduction_band_eV": 0.67}], "formation_energy_with_fermi_level_at_valence_band_top_eV": {"+4": 2.47, "+3": 2.04, "+2": 1.69, "+1": 1.83, "0": 2.15, "-2": 3.38}, "formation_energy_with_fermi_level_in_mid_gap_eV": 2.09, "growth_for_these_energies": {"favours_the_defect": "most", "chemical_potentials_from_elements_at_0_K_eV": {"Te": 0.0}, "in_equilibrium_with": ["the phases into which the crystal would decompose, in its place", "elemental Te"]}, "opposite_growth": {"chemical_potentials_from_elements_at_0_K_eV": {"Te": -0.42}, "in_equilibrium_with": ["the phases into which the crystal would decompose, in its place", "solid Bi₂Te₃ from the Materials Project", "solid Bi₄Te₃ from the Materials Project"], "adds_to_formation_energy_eV": 0.42}, "unpaired_electrons": {"+2": 0, "+1": 1, "0": 0, "-2": 0}, "capture_of_a_carrier": {"charge_before": 1, "captures": "electron", "zero_phonon_line_eV": 0.97, "relaxation_energy_eV": 0.2, "mean_phonon_energy_meV": 17, "huang_rhys_factor": 12.3, "classical_barrier_to_nonradiative_capture_eV": 0.73, "emission_peak_if_radiative_eV": 0.77, "emission_width_at_300_K_eV": 0.25}}, "ground_state": {"method": "r²SCAN+rVV10", "program": "our DFT code", "energy_above_hull_meV_per_atom": 23, "magnetic_order": "none"}, "notes_on_the_results": {"notes": ["Aligned by the mean electrostatic potential, HSE06's valence-band top lies 0.11 eV below r²SCAN+rVV10's, and its conduction-band bottom 0.17 eV above r²SCAN+rVV10's, whose gap is 1.01 eV with the supercell's settings. Spin–orbit coupling is left out, and may narrow that gap by up to about 1 eV. Unless it is said below, a deep level stays put while those edges move, so its depth changes by that edge's shift.", "The level (0/−2) is where those two charges cross, but the charge −1 may be stable between them, since the search for a trapped hole found only one that has at most a quarter of its orbital on any one atom, and whose depth this method can't give. Such a carrier can still be a small polaron that one atom shares with its neighbours. By r²SCAN or r²SCAN+rVV10, with the self-interaction taken out, most that we examined had over two thirds of their orbital on seven atoms. The charge of 0 may not be stable at all, since the state at a charge of −1 may lie lower.", "At a charge of −2, it has 3 Bi at 2.86 to 3.12 Å and 2 Te at 3.27 to 3.30 Å, and one Bi atom has moved 2.6 Å away from it. At a charge of 0, it has 1 Te at 2.65 Å and 1 Sc at 2.73 Å, and one Te atom has moved 1.1 Å away from it. At a charge of +1, with one unpaired electron and 39% of the atoms' spin on one Te, it has 3 Te at 2.69 to 3.28 Å and 1 Sc at 2.75 Å, and one Te atom has moved 0.9 Å away from it. At a charge of +2, it has 1 Sc at 2.70 Å and 3 Te at 2.86 to 2.99 Å.", "These energies put the crystal 23 meV per atom above its competing phases of other formulas, which is within the functional's error, so it is taken as level with them, which narrows the chemical potentials' range or fixes them.", "At a charge of +1 the defect can capture an electron from the conduction-band bottom, which frees 0.97 eV. The atoms then move, by 4.8 amu^½ Å in mass-weighted distance, and give 0.20 eV to phonons, so the emission peaks at 0.77 eV. Of that relaxation, 0.05 eV is the correction for the cell's size, mostly for the ions' polarisation beyond it. The motion and its forces are only those within the cell. By the forces that set off that motion, the phonons' mean energy is 17 meV, and so the Huang–Rhys factor is 12. That makes the band 0.14 eV wide at half its height in the cold, and 0.25 eV at 300 K. The two states' parabolas cross 0.73 eV up, which is the classical barrier to capture without light. Any error in HSE06's gap passes into these energies. Stiff modes rule the phonons' mean energy, so the Huang–Rhys factor is a lower bound. In our tests in GaN, this method's emission peaks were 0.15 to 0.9 eV too low.", "That near the valence-band top, and at so high a charge, (+2/+1) may not lie in the gap at all, given the error of the correction for the cell's size.", "These further numbers aren't settled. A state at a charge of −1 isn't counted, since a carrier might trap itself more deeply. If it is counted, then by r²SCAN+rVV10's own states, at +4, +3, +2, +1, 0, −1 and −2, the metastable (−1/−2) lies 0.39 eV above the valence-band top. At a charge of −1 the search for a trapped hole found one that is bound by 0.40 eV, but only 19% of it lies on its leading atom. The distortion that traps the hole costs 0.29 eV, so that its light would peak at 0.60 eV.", "The size correction reaches 1.7 eV, so the energy at a charge of +4 is less sure. The charge +1 is stable by only 0.09 eV, which is within this method's error, so it may not be stable at all. Each charge's spin was chosen at a k-point that splits degenerate levels, and in PBEsol unless another came close there, so a higher one may be the true one. Only its likeliest places were calculated, so a lower one may have been missed. At a charge of −2 it has pushed one Bi so far that it may have taken that atom's site, and left that atom as the interstitial. The two may then cost less apart. Only the nearest neighbours are listed, so longer bonds may be left out."]}, "run_times": {"this_property": ["Our DFT code, r²SCAN single point, 2 runs (5 atoms): 5 s (64 k-points) and 17 s (338 k-points) on 4 vCPUs (Intel Xeon).", "Our DFT code, r²SCAN single point with band energies, 5 runs (5 atoms): from 4 s (121 k-points, bands at 4 k-points) to 8 s (64 k-points, bands at 49 k-points) on 4 vCPUs, summing to 30 s.", "Our DFT code, HSE06 single point with band energies (5 atoms, 100 k-points, bands at 3 k-points): 93 s on 16 vCPUs (AMD EPYC).", "Our DFT code, r²SCAN DFPT Γ-point phonons, permittivity and Born charges with their ground state (5 atoms, 169 k-points, further k-points of its own for the field's response): 38 s on 16 vCPUs (AMD EPYC).", "pydefect, finite-size charge corrections, 34 runs: 2 to 4 s each on 4 vCPUs, summing to 90 s.", "Its runs, timed or not, include those on the perfect crystal, and any on an element, but not those behind its hull of competing phases."]}}